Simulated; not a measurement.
{"formula": "Ni3IrGa4", "space_group": "I4/mmm", "property": "electric field gradients and quadrupole couplings", "method": {"name": "r²SCAN", "program": "our DFT code", "known_error": "These runs use our DFT code's usual PAW data, as the ground state did."}, "notes": ["The gradients are for atoms at rest. Vzz is the tensor's principal value of largest size. A coupling is the size of eQVzz/h, for the isotope's tabulated quadrupole moment Q (Stone, IAEA, INDC(NDS)-0833, 2021). A site's number counts its element's sites in the structure's order.", "Spin–orbit coupling is left out, which can move the gradients at and beside Ir. In our tests it moved some heavy elements' by next to nothing, and Bi's in Bi₂Se₃ by over half.", "The gradients are those of the magnetic state, whose order, uneven filling of the orbitals or slight distortion can give a site a gradient or an asymmetry that the structure's symmetry forbids. Where it makes a site's atoms differ, the largest is given. An NQR line leaves out the hyperfine field of that order, which would split it."], "caution": "Some of these results are doubtful; see the notes after them.", "structure": {"cell": {"a": 3.993, "c": 12.576}, "sites": [["Ni", "2a", 0, 0, 0], ["Ni", "4e", 0, 0, 0.2555], ["Ir", "2b", 0, 0, 0.5], ["Ga", "8g", 0, 0.5, 0.1304]], "relaxed_in": "r²SCAN", "starting_structure": "a calculated one from the Alexandria database"}, "values": {"sites": {"Ni1": {"Vzz_1e21_V_per_m2": -0.14, "asymmetry": 0.0, "isotope": "61Ni", "quadrupole_coupling_size_MHz": 0.561, "highest_NQR_line_MHz": 0.28}, "Ni2": {"Vzz_1e21_V_per_m2": -0.2, "asymmetry": 0.0, "isotope": "61Ni", "quadrupole_coupling_size_MHz": 0.797, "highest_NQR_line_MHz": 0.398}, "Ir": {"Vzz_1e21_V_per_m2": 4.04, "asymmetry": 0.0, "Vzz_axis": "along c", "isotope": "191Ir", "quadrupole_coupling_size_MHz": 79.7, "highest_NQR_line_MHz": 39.8}, "Ga": {"Vzz_1e21_V_per_m2": 3.77, "asymmetry": 0.1, "isotope": "69Ga", "quadrupole_coupling_size_MHz": 15.6, "highest_NQR_line_MHz": 7.81}}}, "ground_state": {"method": "r²SCAN", "program": "our DFT code", "energy_above_hull_meV_per_atom": 68, "magnetic_order": "ferromagnetic", "kind_of_order_is_decided_in_this_method": false}, "notes_on_the_results": {"notes": ["By Löwdin's projections in our DFT code, Ir's d orbitals hold 8.17 electrons, and dxy + dx²−y² − (dxz + dyz)/2 − dz² is +0.04, with z along the axis of Vzz. These counts move charge from anions to cations, so they compare only between sites with like neighbours, and to about 0.03 electron. A positive imbalance makes Vzz more positive, but uneven p orbitals, which aren't counted, often outweigh it.", "The gradient at Ir is less sure than the known error says.", "The gradient at Ni1 and Ni2 is less sure than the known error says. In our repeats of gradients over 0.3 × 10²¹ V/m² that passed our other checks, our DFT code's and VASP's sizes differed by over a quarter at 17 of 48 sites of Ni, against 4% of the sites of most other elements.", "At Ni1, Ni2 and Ga, a coarser mesh of k-points may change the gradient by up to a quarter, or by 0.04 × 10²¹ V/m² where it is small.", "The remaining notes are on the crystal's structure and ground state.", "The magnetic order is undecided, since the lowest states are too close to rank with confidence. DFT often gives a metal weak moments that the real one lacks, so this one's may not be real."]}, "run_times": {"this_property": ["Our DFT code, r²SCAN single point with electric field gradients (8 atoms, 3,969 k-points, spin-polarised): 37 s on 16 vCPUs (Intel Xeon).", "Our DFT code, r²SCAN single point with electric field gradients on a coarser k-mesh as a check (8 atoms, 1,944 k-points, spin-polarised): 93 s on 4 vCPUs (Intel Xeon).", "Our DFT code, r²SCAN single point (8 atoms, 972 k-points, spin-polarised): 1.7 min on 4 vCPUs (AMD EPYC).", "Together these used 23 vCPU-minutes."]}}